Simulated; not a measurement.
{"formula": "LaMgRhGe2", "space_group": "I-4m2", "property": "optical response and colour of a metal", "method": {"name": "r²SCAN", "program": "dft", "known_error": "In our tests on 21 metals, its reflectance near 633 nm missed the measured one by 4 percentage points in the median, but by 19 to 28 in copper, TiN and AuAl₂, and in an earlier test by 38 in VN."}, "notes": ["The spectrum is that of independent particles, without local fields or spin–orbit coupling. The free electrons' damping isn't calculated, but taken as 0.1 eV. The transitions between bands are smeared by 0.1 eV, and their lifetimes, which would smooth peaks and dips, are left out.", "A reflectance is a flat surface's at normal incidence, and the colour is that of its mirror reflection in daylight. They and ε are means over polarisations. The film is free-standing and has that mean ε, and the sunlight is AM1.5G. The sphere is far smaller than the wavelength, and a value for a range is a mean over photon energy.", "r²SCAN misplaces the f levels of La, so the transitions from or to them are unreliable.", "The lowest plasmon is taken as the first energy at which ε₁ rises through zero with an ε₂ under 2, or under 5 if that zero is sharp. The strongest peak of energy loss can lie far higher. Over 8 eV ε₁ often grazes zero, so the plasmon can be many eV wide, and another zero could have counted. Its energy hasn't been tested against measurement."], "structure": {"cell": {"a": 4.207, "c": 11.185}, "sites": [["La", "2a", 0, 0, 0], ["Mg", "2c", 0, 0.5, 0.25], ["Rh", "2d", 0, 0.5, 0.75], ["Ge", "4e", 0, 0, 0.3859]], "relaxed_in": "r²SCAN", "starting_structure": "a calculated one from the Open Quantum Materials Database"}, "values": {"unscreened_plasma_energy_of_free_electrons_eV": 3.33, "least_unscreened_plasma_energy_over_polarisations_eV": 3.17, "polarisation_of_plasmon_and_onset": "none, as they are those of the mean ε", "lowest_plasmon_eV": 14.85, "interband_onset_eV": null, "reflectance_percent": {"450 nm": 44, "550 nm": 48, "633 nm": 48, "650 nm": 49}, "permittivity_at_633_nm": {"ε1": 1.9, "ε2": 16}, "interband_ε2": {"0.5 eV": 38, "0.75 eV": 39, "1 eV": 30, "1.25 eV": 20, "1.5 eV": 17, "2 eV": 16, "3 eV": 11, "5 eV": 11}, "colour_CIELAB": {"L*": 75, "a*": -2, "b*": 3, "C*": 3}, "sunlight_absorbed_by_an_opaque_piece_percent": 49, "daylight_through_a_10_nm_film_percent": 28, "width_of_hyperbolic_range_eV": 0.0, "absorption_of_a_small_sphere_in_water_um2_per_um3": {"400 to 700 nm": 17, "700 to 1350 nm": 6.5}, "mean_interband_ε2_from_800_to_2500_nm": 29}, "ground_state": {"method": "r²SCAN", "program": "dft", "energy_above_hull_meV_per_atom": 28, "magnetic_order": "none"}, "notes_on_the_results": {"notes": ["The free electrons' plasma energy is 3.33 eV (3.4 across c and 3.2 along c). The mean ε₁ first rises through zero at 0.50 eV, but with an ε₂ of 46 that is too damped to count as a plasmon. The lowest zero that is sharp, or has little loss, is the plasmon at 14.85 eV.", "Up to 8 eV, the mean ε₂ of the transitions between bands has local peaks of 39 at 0.7 eV and 12 at 4.8 eV. It is already over 1 at 0.3 eV, the lowest energy that is looked at, so no onset is given. A clear window, in which it stays under 1 just above the plasmon, is looked for only where the plasmon lies under 5 eV.", "At 633 nm, by axis, ε is 4.0 + 14i across c and −2.3 + 20i along c. Depending on the polarisation, it reflects 44% across c and 56% along c, a contrast of 12 points.", "Between 0.5 and 5 eV, a small sphere of it in water absorbs with its most prominent peak at 3.77 eV, where its cross-section for each volume is 38 μm² per μm³ and ε is 0.73 + 7.5i. By 5 eV that cross-section has risen further, to 46. The sphere's plasmon needs ε₁ near −3.5 and a small ε₂.", "From 2.29 eV to 3.02 eV, ε₁ is negative for one polarisation and positive for another, and that is the widest of several such stretches. But to count as hyperbolic it has to be larger in size than ε₂ in both, and no such range is 0.05 eV wide. Within that stretch it comes nearest at 2.68 eV, where ε is 1.7 + 11i across c and −1.9 + 14i along c."]}, "run_times": {"this_property": ["r²SCAN single point with independent-particle optics (5 atoms, 576 k-points, 81 bands, k·p interpolation between the k-points): 61 s on 4 vCPUs (AMD EPYC)."]}}